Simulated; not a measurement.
{"formula": "Y2Fe3Ga9", "space_group": "Cmcm", "property": "electric field gradients and quadrupole couplings", "method": {"name": "r²SCAN", "program": "dft", "known_error": "In our tests on 74 crystals, none a known magnet or with a U, 83 quadrupole couplings lay typically 10% from the measured ones, but small ones can be far off, and in four salts with nearly degenerate d orbitals Fe's Mössbauer splittings were mostly 1.6 to 3 times too large."}, "notes": ["The gradients are for atoms at rest. Vzz is the tensor's principal value of largest size. A coupling is the size of eQVzz/h, for the isotope's tabulated quadrupole moment Q (Stone, IAEA, INDC(NDS)-0833, 2021). A site's number counts its element's sites in the structure's order.", "The gradients are those of the magnetic state, whose order, uneven filling of the orbitals or slight distortion can give a site a gradient or an asymmetry that the structure's symmetry forbids. Where it makes a site's atoms differ, the largest is given. An NQR line leaves out the hyperfine field of that order, which would split it.", "The remaining notes are on the crystal's structure and ground state.", "r²SCAN puts the magnetic metals Cr, Fe and Co too low in energy beside many of their compounds, so one that has been made can seem unstable, most of all where that element is among its competing phases.", "r²SCAN can give a metal moments that are too large, or that the real one lacks, and can choose the wrong order."], "caution": "Some of these results are doubtful; see the notes after them.", "structure": {"cell": {"a": 12.45, "b": 7.529, "c": 9.674}, "sites": [["Y", "8g", 0.1602, 0.1571, 0.25], ["Fe", "4a", 0, 0, 0], ["Fe", "8e", 0.3243, 0, 0], ["Ga", "4c", 0, 0.8633, 0.25], ["Ga", "8f", 0, 0.3397, 0.0627], ["Ga", "8g", 0.108, 0.5545, 0.25], ["Ga", "16h", 0.1648, 0.1782, 0.5721]], "relaxed_in": "r²SCAN", "starting_structure": "a guess, made by putting other elements into another crystal's structure, and relaxing or resizing it with learned potentials"}, "values": {"sites": {"Y": {"Vzz_1e21_V_per_m2": 2.05, "asymmetry": 0.61}, "Fe1": {"Vzz_1e21_V_per_m2": 2.89, "asymmetry": 0.68}, "Fe2": {"Vzz_1e21_V_per_m2": -3.6, "asymmetry": 0.23}, "Ga1": {"Vzz_1e21_V_per_m2": 3.15, "asymmetry": 0.02, "Vzz_axis": "along a", "isotope": "69Ga", "quadrupole_coupling_size_MHz": 13.0, "highest_NQR_line_MHz": 6.52}, "Ga2": {"Vzz_1e21_V_per_m2": 9.29, "asymmetry": 0.02, "Vzz_axis": "at 84° to its shortest bond (to Fe)", "isotope": "69Ga", "quadrupole_coupling_size_MHz": 38.4, "highest_NQR_line_MHz": 19.2}, "Ga3": {"Vzz_1e21_V_per_m2": 3.88, "asymmetry": 0.49, "Vzz_axis": "at 90° to its shortest bond (to Fe)", "isotope": "69Ga", "quadrupole_coupling_size_MHz": 16.1, "highest_NQR_line_MHz": 8.35}, "Ga4": {"Vzz_1e21_V_per_m2": 5.31, "asymmetry": 0.42, "Vzz_axis": "at 61° to its shortest bond (to Fe)", "isotope": "69Ga", "quadrupole_coupling_size_MHz": 22.0, "highest_NQR_line_MHz": 11.3}}}, "ground_state": {"method": "r²SCAN", "program": "dft", "energy_above_hull_meV_per_atom": 50, "magnetic_order": "antiferromagnetic"}, "notes_on_the_results": {"notes": ["By Löwdin's projections, Ga2's p orbital along the axis of Vzz holds 0.59 electrons, and the two across it 0.82 each on average; Ga3's p orbital along the axis of Vzz holds 0.67 electrons, and the two across it 0.76 each on average; Ga4's p orbital along the axis of Vzz holds 0.70 electrons, and the two across it 0.81 each on average. These counts move charge from anions to cations, so they compare only between sites with like neighbours, and to about 0.03 electron. In our tests such counts followed large changes of a gradient, but not always those of about 10%.", "At Y, Fe1 and Fe2, a coarser mesh of k-points may change the gradient by up to a quarter, or by 0.04 × 10²¹ V/m² where it is small."]}, "run_times": {"this_property": ["r²SCAN single point with electric field gradients, 2 runs (56 atoms, spin-polarised): 3.0 min (72 k-points) and 5.2 min (120 k-points) on 16 vCPUs (Intel Xeon).", "r²SCAN single point (56 atoms, 96 k-points, spin-polarised): 7.9 min on 16 vCPUs (Intel Xeon).", "Together these used 4.3 vCPU-hours."]}}